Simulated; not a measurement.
{"formula": "BaAgAs", "space_group": "P6_3/mmc", "property": "point defect", "of": {"defect": "Ni on Ag's site"}, "method": {"name": "HSE06 supercell at one k-point, with the atoms held where r²SCAN+rVV10 left them after a search in PBEsol, and corrected for its size", "program": "VASP 6.6.1, with our DFT code for the band gap and the permittivities, and pydefect 0.10.1 for the correction", "known_error": "Twelve levels of V to Ni in five semiconductors, none an oxide or halide, lay 0.2 eV too near the valence band on average and up to 0.75."}, "notes": ["Where Ni has a partly filled d or f shell, its levels are less sure, since its structures and spins come from semilocal functionals, and a hybrid too can misplace such a shell.", "Only the nearest neighbours are listed, so longer bonds may be left out."], "caution": "Some of these results are doubtful; see the notes after them.", "values": {"host_band_gap_eV": 0.69, "stable_charges": [0], "transition_levels": []}, "structure": {"cell": {"a": 4.607, "c": 8.91}, "sites": [["Ba", "2a", 0, 0, 0], ["Ag", "2c", "1/3", "2/3", 0.25], ["As", "2d", "1/3", "2/3", 0.75]], "relaxed_in": "r²SCAN+rVV10", "starting_structure": "a measured one from the Crystallography Open Database"}, "ground_state": {"method": "r²SCAN+rVV10", "program": "our DFT code", "energy_above_hull_meV_per_atom": 0, "magnetic_order": "none"}, "notes_on_the_results": {"notes": ["Charges from +3 to −1 were calculated, in a supercell of 48 atoms whose images lie 12.0 Å apart. There, at one mean-value k-point, away from Γ, VASP relaxed 23 defect structures with PBEsol, and then, with r²SCAN+rVV10, the best at each charge that the defect held. A relaxation stops, often at its first step in the second functional, once it is predicted to gain under 4 meV more in the first or 8 meV in the second, and that gain is counted. One that runs out of steps may have up to 50 meV left. The size correction (after Kumagai and Oba) uses a static permittivity of 20 to 22 by axis, from our DFT code's perturbation theory with r²SCAN. That functional gives this crystal a direct gap of only 0.41 eV, so the permittivity is a rough one, from a coarse k-mesh that avoids the points of high symmetry.", "VASP then ran HSE06 on three of the defect's structures and on the perfect cell, with the atoms held. Those are the states that were stable in r²SCAN or might become so, with any other spin that lay lowest in PBEsol but that neither of the two could hold, and the hybrid hasn't tested any other charge. The valence-band top is the perfect cell's highest level, moved by r²SCAN's step from its k-point to the true top, and the gap of 0.7 eV is HSE06's by our DFT code.", "The defect is neutral at every Fermi level, with no level found in the gap. No positive state was found to be stable in the gap. No negative state was found to be stable in the gap (though the crossing (0/−1) lies only 0.01 eV inside the conduction band).", "Counting from the valence-band top, the study from r²SCAN+rVV10's energies, in the same gap, has (0/−1) at 0.20 eV.", "At a charge of 0, with one unpaired electron and 95% of the atoms' spin on one Ni, it has 3 As at 2.47 to 2.51 Å, where Ag had 3 As at 2.66 Å.", "The remaining notes are on the crystal's structure and ground state.", "In r²SCAN+rVV10, a gap as narrow as this crystal's is often half the real one, or less."]}, "run_times": {"this_property": ["Our DFT code, r²SCAN single point, 2 runs (6 atoms): 6 s (75 k-points) and 8 s (320 k-points) on 4 vCPUs (AMD EPYC).", "Our DFT code, r²SCAN single point with band energies, 2 runs (6 atoms, 196 k-points): 8 s (bands at 3 k-points) and 19 s (bands at 76 k-points) on 4 vCPUs (AMD EPYC).", "Our DFT code, HSE06 single point (6 atoms, 108 k-points): 23 s on 16 vCPUs (Intel Xeon).", "Our DFT code, r²SCAN single point with band energies (6 atoms, 196 k-points, bands at 4 k-points): 10 s on 4 vCPUs (Intel Xeon).", "Our DFT code, r²SCAN DFPT permittivity and Born charges with their ground state (6 atoms, 75 k-points): 5.0 min on 4 vCPUs (Intel Xeon).", "Our DFT code, r²SCAN DFPT Γ-point phonons with their ground state (6 atoms, 75 k-points): 16 min on 4 vCPUs (Intel Xeon).", "pydefect, finite-size charge corrections, 27 runs: 2 to 3 s each on 4 vCPUs, summing to 58 s.", "Its runs, timed or not, include those on the perfect crystal, and the semilocal search for the defect's structures."]}}